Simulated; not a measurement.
{"formula": "Be2TeSe", "space_group": "I-42d", "property": "point defect", "of": {"defect": "As on Se's site"}, "method": {"name": "r²SCAN supercell at one k-point, searched from several starting structures in PBEsol, corrected for its size, and set against HSE06's band edges", "program": "VASP 6.6.1, with our DFT code for the band edges and the permittivity, and pydefect 0.10.1 for the correction", "known_error": "Twenty-four acceptors' levels were 0.26 eV from measured ones on average, and mostly too deep; formation energies were 0.5 eV off for Schottky and Frenkel pairs, nearly all in halides, and a like calculation of neutral oxygen vacancies was 0.8 eV off."}, "notes": ["Charges from +1 to −1 were calculated, in a supercell of 48 atoms whose images lie 10.1 Å apart. There, at one mean-value k-point, away from Γ, VASP relaxed eight defect structures with PBEsol, and then, with r²SCAN, the best at each charge that the defect held. A relaxation stops, often at its first step in the second functional, once it is predicted to gain under 4 meV more in the first or 8 meV in the second, and that gain is counted. One that runs out of steps may have up to 50 meV left. The size correction (after Kumagai and Oba) uses a static permittivity of 8.0.", "The remaining notes are on the crystal's structure and ground state.", "The gap in r²SCAN is typically 20 to 30% too narrow, by our tests.", "With spin–orbit coupling a gap in r²SCAN is usually too narrow, so it needn't be nearer the real one than the gap without."], "caution": "Some of these results are doubtful; see the notes after them.", "structure": {"cell": {"a": 5.412, "c": 10.811}, "sites": [["Be", "8d", 0.2779, 0.25, 0.125], ["Te", "4a", 0, 0, 0], ["Se", "4b", 0, 0, 0.5]], "relaxed_in": "r²SCAN", "starting_structure": "a calculated one from the Alexandria database"}, "values": {"host_band_gap_eV": 2.95, "stable_charges": [0, -1], "transition_levels": [{"charges": "0/-1", "above_valence_band_eV": 0.73, "below_conduction_band_eV": 2.23}], "formation_energy_with_fermi_level_at_valence_band_top_eV": {"+1": 1.25, "0": 0.85, "-1": 1.57}, "formation_energy_with_fermi_level_in_mid_gap_eV": 0.1, "growth_for_these_energies": {"favours_the_defect": "most", "chemical_potentials_from_elements_at_0_K_eV": {"As": -0.31, "Se": -1.78}, "in_equilibrium_with": ["the phases into which the crystal would decompose, in its place", "solid BeSe from the Materials Project", "solid Be₃As₂ from our own calculations", "solid BeAs₂ (structure by analogy)"]}, "unpaired_electrons": {"0": 1, "-1": 0}, "capture_of_a_carrier": {"charge_before": 0, "captures": "electron", "zero_phonon_line_eV": 2.23, "relaxation_energy_eV": 0.19, "mean_phonon_energy_meV": 57, "huang_rhys_factor": 3.4, "classical_barrier_to_nonradiative_capture_eV": 5.39, "emission_peak_if_radiative_eV": 2.03, "emission_width_at_300_K_eV": 0.28}}, "ground_state": {"method": "r²SCAN", "program": "our DFT code", "energy_above_hull_meV_per_atom": 28, "magnetic_order": "none"}, "notes_on_the_results": {"notes": ["Aligned by the mean electrostatic potential, HSE06's valence-band top lies 0.31 eV below r²SCAN's, and its conduction-band bottom 0.03 eV above r²SCAN's, whose gap is 2.62 eV with the supercell's settings. These values leave out spin–orbit coupling, which narrows the ground state's gap by 0.19 eV. Unless it is said below, a deep level stays put while those edges move, so its depth changes by that edge's shift.", "No positive state was found to be stable in the gap (though the crossing (+1/0) lies only 0.41 eV inside the valence band).", "At a charge of −1, it has 4 Be at 2.19 Å, where Se had 4 Be at 2.26 Å. At a charge of 0, with one unpaired electron and 33% of the atoms' spin on one As and one Te, it has 4 Be at 2.20 to 2.27 Å, where Se had 4 Be at 2.26 Å.", "These energies put the crystal 28 meV per atom above its competing phases of other formulas, which is within the functional's error, so it is taken as level with them, which narrows the chemical potentials' range or fixes them.", "At a charge of 0 the defect can capture an electron from the conduction-band bottom, which frees 2.23 eV. The atoms then move, by 1.3 amu^½ Å in mass-weighted distance, and give 0.19 eV to phonons, so the emission peaks at 2.03 eV. Of that relaxation, 0.06 eV is the correction for the cell's size, mostly for the ions' polarisation beyond it. The motion and its forces are only those within the cell. By the forces that set off that motion, the phonons' mean energy is 57 meV, and so the Huang–Rhys factor is 3.4. That makes the band 0.25 eV wide at half its height in the cold, and 0.28 eV at 300 K. The two states' parabolas cross 5.4 eV up, which is the classical barrier to capture without light. Any error in HSE06's gap passes into these energies. Stiff modes rule the phonons' mean energy, so the Huang–Rhys factor is a lower bound. In our tests in GaN, this method's emission peaks were 0.15 to 0.9 eV too low.", "With the Fermi level less than 1.38 eV below the conduction-band bottom its energy is below zero, so it would form until it had pushed the Fermi level back.", "At a charge of +1, where it isn't stable, the last carriers may be the band's own, which only so small a cell holds near the defect. Only the nearest neighbours are listed, so longer bonds may be left out. HSE06 often makes so wide a gap too narrow, by a few tenths of an eV or, in the widest, by over 2 eV, so levels may lie further from one edge or both than is given, and one just inside the true gap may be missed. The edges' error also passes into the formation energies of charged states, and of those with a shallow or localised carrier."]}, "run_times": {"this_property": ["Our DFT code, r²SCAN single point (8 atoms, 75 k-points): 6 s on 4 vCPUs (Intel Xeon Platinum 8375C).", "Our DFT code, HSE06 single point with band energies (8 atoms, 75 k-points, bands at 1 k-point): 41 s on 16 vCPUs (AMD EPYC).", "Our DFT code, r²SCAN single point with band energies (8 atoms, 147 k-points, bands at 4 k-points): 9 s on 4 vCPUs (AMD EPYC).", "Our DFT code, r²SCAN DFPT Γ-point phonons, permittivity and Born charges with their ground state (8 atoms, 5×5×5 k-mesh, further k-points of its own for the field's response): 16 s on 16 vCPUs (AMD EPYC).", "pydefect, finite-size charge corrections, 15 runs: 2 to 3 s each on 4 vCPUs (AMD EPYC), summing to 33 s.", "Its runs, timed or not, include those on the perfect crystal, and any on an element, but not those behind its hull of competing phases."]}}